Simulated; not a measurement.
{"series": "Permittivity and gap: anatase TiO₂ with 2 Ga for Ti and 1 M for Ti in 16 formula units, in the lowest arrangement found, stress-free", "what_changes": "M", "about": "These values are gathered from the members' own records, and the series may have further members that aren't given here. A pair of members is compared in the methods that have both. The methods disagree on it if two put it in opposite orders, each by more than any stated margin, and it's otherwise too close to tell if one is within that margin. Signs are counted likewise. A percentage is null where the mean size is within the margin. Agreement between methods doesn't show that they're right.", "quantities": [{"quantity": "1000 over the mean static permittivity", "methods_and_checks": ["DFT in VASP at 0 K, in small ordered cells, from structures that the learned potential PET-MAD proposed. Each functional has its own relaxations. A ferroelectric cell's permittivity is that of one frozen domain. So a dopant or strain that makes it more polar can lower it here, and yet raise it at room temperature, by bringing the Curie point nearer. No such permittivity has a check against measurements. Of the checks against measurements that bear on such cells, r²SCAN+rVV10 passed 1 and missed 3, as the members' records say. It missed the check of changes with doping and alloying. A doped cell is one arrangement in one shape of cell, either of which can decide the sign of a change."], "members": [{"member": "Mo", "note": "As the cell repeats, its added Ga and Mo atoms form endless sheets of sites under 4 Å apart.", "r²SCAN+rVV10": 25.2, "PBEsol": 23.4, "LDA": 27.2}, {"member": "W", "note": "As the cell repeats, its added Ga and W atoms form endless sheets of sites under 4 Å apart.", "r²SCAN+rVV10": 25.4, "PBEsol": 23.4, "LDA": 27.5}], "agreement": {"margin": 0.4, "all methods": {"on_each_member's_sign": {"agree": 2, "disagree": 0}, "on_each_pair's_order": {"agree": 0, "disagree": 0, "too_close_to_tell": 1}}, "PBEsol against r²SCAN+rVV10": {"on_each_member's_sign": {"agree": 2, "disagree": 0}, "on_each_pair's_order": {"agree": 0, "disagree": 0, "too_close_to_tell": 1}, "mean_difference": -1.9, "mean_absolute_difference_as_percent_of_the_mean_size": 7.5, "mean_absolute_difference_in_changes_between_members_as_percent_of_their_mean_size": null}, "LDA against r²SCAN+rVV10": {"on_each_member's_sign": {"agree": 2, "disagree": 0}, "on_each_pair's_order": {"agree": 0, "disagree": 0, "too_close_to_tell": 1}, "mean_difference": 2.05, "mean_absolute_difference_as_percent_of_the_mean_size": 8.1, "mean_absolute_difference_in_changes_between_members_as_percent_of_their_mean_size": null}}}, {"quantity": "the permittivity between fields of ±1 MV/cm along the most polarisable axis", "methods_and_checks": ["DFT in VASP at 0 K, in small ordered cells, from structures that the learned potential PET-MAD proposed. Each functional has its own relaxations. Of the checks against measurements that bear on such cells, r²SCAN+rVV10 passed none and missed 1, as the members' records say. A doped cell is one arrangement in one shape of cell, either of which can decide the sign of a change."], "members": [{"member": "Mo", "note": "As the cell repeats, its added Ga and Mo atoms form endless sheets of sites under 4 Å apart.", "r²SCAN+rVV10": 47.3, "PBEsol": 50.9, "LDA": 43.1}, {"member": "W", "note": "As the cell repeats, its added Ga and W atoms form endless sheets of sites under 4 Å apart.", "r²SCAN+rVV10": 47.0, "PBEsol": 51.2, "LDA": 42.9}], "agreement": {"margin": 1.3, "all methods": {"on_each_member's_sign": {"agree": 2, "disagree": 0}, "on_each_pair's_order": {"agree": 0, "disagree": 0, "too_close_to_tell": 1}}, "PBEsol against r²SCAN+rVV10": {"on_each_member's_sign": {"agree": 2, "disagree": 0}, "on_each_pair's_order": {"agree": 0, "disagree": 0, "too_close_to_tell": 1}, "mean_difference": 3.9, "mean_absolute_difference_as_percent_of_the_mean_size": 8.3, "mean_absolute_difference_in_changes_between_members_as_percent_of_their_mean_size": null}, "LDA against r²SCAN+rVV10": {"on_each_member's_sign": {"agree": 2, "disagree": 0}, "on_each_pair's_order": {"agree": 0, "disagree": 0, "too_close_to_tell": 1}, "mean_difference": -4.15, "mean_absolute_difference_as_percent_of_the_mean_size": 8.8, "mean_absolute_difference_in_changes_between_members_as_percent_of_their_mean_size": null}}}, {"quantity": "the gap, in eV", "methods_and_checks": ["DFT in VASP at 0 K, in small ordered cells, from structures that the learned potential PET-MAD proposed. Each functional has its own relaxations, but for the hybrids and any G₀W₀, which are on the r²SCAN+rVV10 structures. Of the checks against measurements that bear on such cells, HSE06 passed 1 and missed none, as the members' records say. A doped cell is one arrangement in one shape of cell, either of which can decide the sign of a change."], "members": [{"member": "Mo", "note": "As the cell repeats, its added Ga and Mo atoms form endless sheets of sites under 4 Å apart.", "r²SCAN+rVV10": 2.64, "PBEsol": 2.24, "LDA": 2.21, "HSE06": 3.79, "dielectric-dependent hybrid": 3.66}, {"member": "W", "note": "As the cell repeats, its added Ga and W atoms form endless sheets of sites under 4 Å apart.", "r²SCAN+rVV10": 2.63, "PBEsol": 2.22, "LDA": 2.2, "HSE06": 3.78, "dielectric-dependent hybrid": 3.68}], "agreement": {"margin": 0.02, "all methods": {"on_each_member's_sign": {"agree": 2, "disagree": 0}, "on_each_pair's_order": {"agree": 0, "disagree": 0, "too_close_to_tell": 1}}, "PBEsol against r²SCAN+rVV10": {"on_each_member's_sign": {"agree": 2, "disagree": 0}, "on_each_pair's_order": {"agree": 0, "disagree": 0, "too_close_to_tell": 1}, "mean_difference": -0.405, "mean_absolute_difference_as_percent_of_the_mean_size": 15.4, "mean_absolute_difference_in_changes_between_members_as_percent_of_their_mean_size": null}, "LDA against r²SCAN+rVV10": {"on_each_member's_sign": {"agree": 2, "disagree": 0}, "on_each_pair's_order": {"agree": 0, "disagree": 0, "too_close_to_tell": 1}, "mean_difference": -0.43, "mean_absolute_difference_as_percent_of_the_mean_size": 16.3, "mean_absolute_difference_in_changes_between_members_as_percent_of_their_mean_size": null}, "HSE06 against r²SCAN+rVV10": {"on_each_member's_sign": {"agree": 2, "disagree": 0}, "on_each_pair's_order": {"agree": 0, "disagree": 0, "too_close_to_tell": 1}, "mean_difference": 1.15, "mean_absolute_difference_as_percent_of_the_mean_size": 43.6, "mean_absolute_difference_in_changes_between_members_as_percent_of_their_mean_size": null}, "dielectric-dependent hybrid against r²SCAN+rVV10": {"on_each_member's_sign": {"agree": 2, "disagree": 0}, "on_each_pair's_order": {"agree": 0, "disagree": 0, "too_close_to_tell": 1}, "mean_difference": 1.04, "mean_absolute_difference_as_percent_of_the_mean_size": 39.3, "mean_absolute_difference_in_changes_between_members_as_percent_of_their_mean_size": null}}}]}